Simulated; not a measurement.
{"formula": "Ba2CeZnS5", "space_group": "Cmc2_1", "property": "orbital make-up of the electronic states", "method": {"name": "r²SCAN+rVV10, with Löwdin's projections of the states", "program": "our DFT code", "known_error": "In our tests on 61 crystals, our DFT code and VASP agreed within 0.05 eV on a centre and 1 point on a share nine times in ten, but another choice of orbitals often changes a share by 10 to 60% of itself, and typically moves a centre by 0.1 eV, or by 0.3 for an early metal's d and 0.7 for a metal's p."}, "notes": ["Our DFT code projects the states on free atoms' orbitals, made orthogonal by Löwdin's method, and our own script averages over energy, so counts and shares are approximate.", "A shell's centre is the mean energy of the middle 80% of its filled states, over all its element's atoms, and its marks are the means around their 10% and 90% points. Its count includes its share of the bonds, so a formally empty shell has one too.", "In our tests against measurement (in arXiv:1505.05245 and arXiv:2007.11150), r²SCAN put the d states of Zn and Cd 1.6 to 3.2 eV too high.", "Energies are from the valence-band top, and states are counted down to −12 eV, or −17 for Ba 5p, Ce 5d, Zn 3d and S 3p. A shell may have gaps between its marks, so its centre is a mean and needn't be a level. Weight in a distant band can pull a mark far out, and the centre too.", "The shares of the highest filled and the lowest empty state are means over any states that are degenerate with them. Those within 0.3 eV can differ, since a flatter band nearby can outweigh that state.", "The rest of the states lies in shells that aren't named, such as most elements' outer s, or in no orbital, as between the atoms. Most metals' empty p shells aren't projected on, so their neighbours' counts and shares take in part of that weight.", "The empty d shell of Ba is projected on for the shares, and not for the counts.", "The d shells of Ba and Ce are wide enough to take in part of the neighbours' states, so their weight in the filled states can be too high.", "These states are calculated without spin–orbit coupling, which would split Ba 5p and Ce 4f.", "The remaining notes are on the crystal's structure and ground state.", "r²SCAN leaves the 4f electron of trivalent Ce at the Fermi level, which can make an insulator a metal. A partly filled 4f shell has several states in r²SCAN, and a calculation can end in one that is up to 0.1 eV per atom above the lowest."], "caution": "The crystal's structure or ground state is in some doubt; see the notes after the results.", "values": {"filled_shells": {"Ba 5p": {"electrons_per_atom": 6.0, "centre_eV": -11.71, "lower_mark_eV": -12.5, "upper_mark_eV": -10.5}, "Ce 5d": {"electrons_per_atom": 2.2, "centre_eV": null, "lower_mark_eV": null, "upper_mark_eV": -1.3}, "Ce 4f": {"electrons_per_atom": 1.0, "centre_eV": -0.96, "lower_mark_eV": -1.9, "upper_mark_eV": -0.4}, "Zn 3d": {"electrons_per_atom": 10.0, "centre_eV": -5.94, "lower_mark_eV": -6.1, "upper_mark_eV": -5.6}, "S 3p": {"electrons_per_atom": 5.0, "centre_eV": -1.56, "lower_mark_eV": -3.2, "upper_mark_eV": -0.5}}, "shares_within_0.3_eV_of_the_valence_band_top_percent": {"S 3p": 85, "Ce 4f": 5, "Ba 5d": 4, "Zn 3d": 3, "Ce 5d": 1, "the rest": 3}, "shares_within_0.3_eV_of_the_conduction_band_bottom_percent": {"Ce 4f": 97, "S 3p": 2, "Ce 5d": 1, "Ba 5d": 1}, "shares_of_the_highest_filled_state_percent": {"S 3p": 85, "Ce 4f": 8, "Zn 3d": 4, "Ba 5d": 1, "the rest": 2}, "shares_of_the_lowest_empty_state_percent": {"Ce 4f": 98, "Ba 5d": 1, "the rest": 1}}, "structure": {"cell": {"a": 4.146, "b": 17.773, "c": 12.739}, "sites": [["Ba", "4a", 0, 0.1117, 0], ["Ba", "4a", 0, 0.1236, 0.3636], ["Ce", "4a", 0, 0.2007, 0.6684], ["Zn", "4a", 0, 0.4457, 0.2543], ["S", "4a", 0, 0.0465, 0.6601], ["S", "4a", 0, 0.2946, 0.0281], ["S", "4a", 0, 0.3116, 0.3129], ["S", "4a", 0, 0.3486, 0.6796], ["S", "4a", 0, 0.498, 0.9132]], "relaxed_in": "r²SCAN+rVV10", "starting_structure": "a calculated one from the Alexandria database"}, "ground_state": {"method": "r²SCAN+rVV10", "program": "our DFT code", "energy_above_hull_meV_per_atom": 10, "magnetic_order": "none"}, "notes_on_the_results": {"notes": ["Part of Ce 5d lies far down, among the s bands, which pull its lower mark down to −11.7 eV, and can pull its centre too, which comes out at −3.53 eV, so neither is given as a value.", "The highest energy at which Ba 5p holds most of the states is −11.30 eV, with no empty range between that and the next filled states.", "The remaining notes are on the crystal's structure and ground state.", "At its size, the gap in r²SCAN+rVV10 is typically 20 to 40% too narrow, by our tests, and can be under half the real one.", "Its Ce comes out tetravalent, with no moment, which is doubtful in a compound without N, O, F or Cl: in our tests Ce was trivalent in all 30 such compounds that had a gap and a measured structure, though most of their formulas ask for that. So the real crystal, if it exists, may have moments on Ce, and then a narrower gap or none, whatever the method's usual error."]}, "run_times": {"this_property": ["Our DFT code, r²SCAN+rVV10 single point with density of states, 2 runs (18 atoms, 147 k-points, 980-point k-mesh for the density of states): 3.5 to 3.9 min each on 16 vCPUs (Intel Xeon).", "Of these, the runs added for the analysis of the shells (methods run: r²SCAN+rVV10) used 62 vCPU-minutes.", "Of these, the runs added for the analysis of the band edges (methods run: r²SCAN+rVV10) used 57 vCPU-minutes.", "A calculation may also rest on runs that weren't added for it."]}}